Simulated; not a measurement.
{"formula": "Ce2AsBr2", "space_group": "P-3m1", "property": "relaxed structure and formation energy", "method": {"name": "r²SCAN+rVV10", "program": "dft", "known_error": "On layered crystals in our tests, it missed measured formation enthalpies by 0.08 eV per atom and volumes by 1.9% on average. Its competing phases and elements may have used any of our builds. Put on one zero, their energies agreed within 0.13 meV per atom in nine of ten, but about one magnetic run in fifty ended in another state."}, "notes": ["A learned potential took the relaxation's first steps, and DFT finished it. No distortion of lower symmetry was looked for, except any that an order of spins or orbitals brings, so the crystal may be unstable against one.", "The hull is built from a list of measured and predicted phases of these elements, in the same method. Most of those were relaxed by a learned potential and then loosely by DFT, which in a few left the potential's cell as it was.", "The states at the Fermi level are averaged over about 0.1 eV.", "The formation energy is relative to fcc Ce, grey As and solid Br₂.", "Our list of phases has no other structure of this formula, so none was compared.", "r²SCAN leaves the 4f electron of trivalent Ce at the Fermi level, which can make an insulator a metal. A partly filled 4f shell has several states in r²SCAN, and a calculation can end in one that is up to 0.1 eV per atom above the lowest.", "Without a U, r²SCAN+rVV10 can turn an insulating oxide or halide with moments into a metal.", "r²SCAN+rVV10 can give a metal moments that are too large, or that the real one lacks, and can choose the wrong order.", "The moment on Ce is the spin alone, without the orbital moment, which opposes the spin and is usually larger."], "structure": {"cell": {"a": 4.261, "c": 9.984}, "sites": [["Ce", "2d", "1/3", "2/3", 0.1669], ["As", "1a", 0, 0, 0], ["Br", "2d", "1/3", "2/3", 0.6519]], "relaxed_in": "r²SCAN+rVV10", "before_relaxation": {"source": "a calculated one from the Open Quantum Materials Database", "space_group": "P-3m1", "cell": {"a": 4.284, "c": 10.674}, "sites": [["Ce", "2d", "1/3", "2/3", 0.1579], ["As", "1a", 0, 0, 0], ["Br", "2d", "1/3", "2/3", 0.668]]}}, "values": {"formation_energy_eV_per_atom": -1.935, "energy_above_hull_meV_per_atom": 0, "cohesive_energy_eV_per_atom": 4.88, "band_gap_eV": 0.0, "states_at_fermi_level_per_eV_per_atom": 0.42, "unenhanced_sommerfeld_coefficient_mJ_per_K2_per_mol_of_atoms": 1.0, "density_g_per_cm3": 5.45, "volume_Å3_per_atom": 31.4, "magnetic_order": "antiferromagnetic", "kind_of_order_is_decided_in_this_method": true, "net_moment_μB_per_formula_unit": 0.0, "dimensions_of_bonding": 2, "is_polar": false, "nearest_neighbours_Å": {"Ce–As": 2.97, "Ce–Br": 3.05}, "neighbours": {"Ce": "3 As at 2.97 Å and 3 Br at 3.05 Å [CeAs₃Br₃ octahedron]", "As": "6 Ce at 2.97 Å", "Br": "3 Ce at 3.05 Å"}, "lowest_mixture_of_other_formulas": [{"formula": "Ce6As5Br", "space_group": "C2/m", "share_of_atoms": 0.423, "formation_energy_eV_per_atom": -1.734, "structure_is_from": "Alexandria"}, {"formula": "Ce2Br5", "space_group": "P2_1/m", "share_of_atoms": 0.412, "formation_energy_eV_per_atom": -2.117, "structure_is_from": "the Materials Project"}, {"formula": "Ce3AsBr3", "space_group": "I4_132", "share_of_atoms": 0.165, "formation_energy_eV_per_atom": -1.81, "structure_is_by_analogy": true}], "energy_above_that_mixture_meV_per_atom": -31}, "notes_on_the_results": {"notes": ["Through its 3 As and 3 Br, Ce shares edges with 9 Ce, and corners with 3 Ce (Ce–As–Ce 180°).", "The strongest bonds, judged by their lengths, form layers, and the shortest contact between those is Br–Br at 3.90 Å."]}, "run_times": {"relaxation_and_ground_state": ["The learned potential PET-MAD, first guess at the structure, which DFT may not use (5 atoms): 9 s on 4 vCPUs (AMD EPYC).", "r²SCAN+rVV10 single point, 5 runs (5 atoms, spin-polarised): from 55 s (400 k-points, light settings) to 3.1 min (576 k-points, light settings) on 4 vCPUs (Intel Xeon), summing to 9.4 min.", "r²SCAN+rVV10 single point, 9 runs (spin-polarised, light settings): from 28 s (10 atoms, 162 k-points) to 15 min (20 atoms, 144 k-points) on 16 vCPUs, summing to 43 min.", "r²SCAN+rVV10 relaxation, 3 runs (spin-polarised): from 73 s (5 atoms, 243 k-points, 7 steps) to 20 min (20 atoms, 144 k-points, 5 steps) on 16 vCPUs (Intel Xeon), summing to 25 min.", "r²SCAN+rVV10 relaxation (10 atoms, 288 k-points, spin-polarised, 6 steps): 8.6 min on 32 vCPUs (Intel Xeon).", "r²SCAN+rVV10 single point (5 atoms, 324 k-points, light settings): 10 s on 4 vCPUs (Intel Xeon).", "r²SCAN+rVV10 single point, with its SCF unconverged (10 atoms, 200 k-points, spin-polarised, light settings): 2.7 min on 16 vCPUs (Intel Xeon).", "r²SCAN+rVV10 relaxation, with its SCF unconverged (10 atoms, 288 k-points, spin-polarised): 6.0 min on 16 vCPUs (Intel Xeon).", "r²SCAN+rVV10 single point with band energies, 2 runs (10 atoms, 288 k-points, bands at 222 k-points, spin-polarised): 4.0 to 4.3 min each on 16 vCPUs (Intel Xeon).", "Together these used 28 vCPU-hours."]}}